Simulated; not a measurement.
{"formula": "PtGeO4", "space_group": "C2/m", "property": "orbital make-up of the electronic states", "method": {"name": "r²SCAN+rVV10, with Löwdin's projections of the states", "program": "our DFT code", "known_error": "In our tests on 61 crystals, our DFT code and VASP agreed within 0.05 eV on a centre and 1 point on a share nine times in ten, but another choice of orbitals often changes a share by 10 to 60% of itself, and typically moves a centre by 0.1 eV, or by 0.3 for an early metal's d and 0.7 for a metal's p."}, "notes": ["Our DFT code projects the states on free atoms' orbitals, made orthogonal by Löwdin's method, and our own script averages over energy, so counts and shares are approximate.", "A shell's centre is the mean energy of the middle 80% of its filled states, over all its element's atoms, and its marks are the means around their 10% and 90% points. Its count includes its share of the bonds, so a formally empty shell has one too.", "What a shell has below the lowest energy that is counted, as in the 2s bands of N, O and F, is left out, so its count can be short.", "Energies are from the valence-band top, and states are counted down to −12 eV, or −17 for Ge 4s. A shell may have gaps between its marks, so its centre is a mean and needn't be a level. Weight in a distant band can pull a mark far out, and the centre too.", "The shares of the highest filled and the lowest empty state are means over any states that are degenerate with them. Those within 0.3 eV can differ, since a flatter band nearby can outweigh that state.", "The rest of the states lies in shells that aren't named, such as most elements' outer s, or in no orbital, as between the atoms. Most metals' empty p shells aren't projected on, so their neighbours' counts and shares take in part of that weight.", "These states are calculated without spin–orbit coupling, which would split Pt 5d.", "The remaining notes are on the crystal's structure and ground state.", "In our tests on compounds of Rh, Ir, Pd, Pt or Au with oxygen or a halogen, the gap in r²SCAN+rVV10 was typically 30 to 50% narrower than HSE06's, which may itself be too wide."], "structure": {"cell": {"a": 10.161, "b": 2.978, "c": 5.186, "beta": 121.25}, "sites": [["Pt", "2a", 0, 0, 0], ["Ge", "2d", 0, 0.5, 0.5], ["O", "4i", 0.1098, 0, 0.4546], ["O", "4i", 0.3899, 0, 0.0705]], "relaxed_in": "r²SCAN+rVV10", "starting_structure": "a calculated one from the Alexandria database"}, "values": {"filled_shells": {"Pt 5d": {"electrons_per_atom": 7.6, "centre_eV": -3.52, "lower_mark_eV": -7.0, "upper_mark_eV": -0.6}, "Ge 4s": {"electrons_per_atom": 0.7, "centre_eV": -7.65, "lower_mark_eV": -9.2, "upper_mark_eV": -2.7}, "Ge 4p": {"electrons_per_atom": 0.9, "centre_eV": -5.15, "lower_mark_eV": -7.1, "upper_mark_eV": -1.8}, "O 2p": {"electrons_per_atom": 4.8, "centre_eV": -3.71, "lower_mark_eV": -7.1, "upper_mark_eV": -0.9}}, "shares_within_0.3_eV_of_the_valence_band_top_percent": {"O 2p": 60, "Pt 5d": 36, "Ge 4p": 1, "the rest": 2}, "shares_within_0.3_eV_of_the_conduction_band_bottom_percent": {"Pt 5d": 49, "O 2p": 30, "Ge 4p": 8, "the rest": 13}, "shares_of_the_highest_filled_state_percent": {"O 2p": 69, "Pt 5d": 28, "Ge 4p": 1, "the rest": 2}, "shares_of_the_lowest_empty_state_percent": {"Pt 5d": 50, "O 2p": 25, "Ge 4p": 10, "the rest": 15}}, "ground_state": {"method": "r²SCAN+rVV10", "program": "our DFT code", "energy_above_hull_meV_per_atom": 119, "magnetic_order": "none"}, "run_times": {"this_property": ["Our DFT code, r²SCAN+rVV10 single point with density of states (6 atoms, 486 k-points, 5,200-point k-mesh for the density of states): 16 s on 16 vCPUs (AMD EPYC)."]}}